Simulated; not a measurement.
{"property": "XPS core-level shifts at a defect", "host": "4H-SiC", "formula": "SiC", "space_group": "P6_3mc", "defect": "B on a site of C next to Sc on a site of Si", "symbol": "B_C–Sc_Si(0)", "charge": 0, "series": ["Core-level shifts of B in 4H-SiC", "Core-level shifts of Sc in 4H-SiC", "Core-level shifts of the host's atoms around a guest on a site of C next to Sc on a site of Si in 4H-SiC"], "method": "Every value is calculated by DFT, and not measured, in the plane-wave PAW program VASP 6.6.1. The cell has 160 sites, on a lattice from r²SCAN in our DFT code, with one mean-value k-point, a cutoff of 410 eV and the PAW files B_GW, C, Sc_sv and Si_GW. The start is the lowest state of this charge in an earlier search of many sites, shapes and spins, in r²SCAN and HSE06. Its relaxation is in the meta-GGA r²SCAN, as a closed shell. That state's bonds, charges and core levels are used to choose at most three atoms, within 5.5 Å of the defect. On that structure, r²SCAN, the screened hybrid HSE06 and the GGA PBEsol give each one's binding energy as the difference of two total energies (ΔSCF), without and with a whole core hole. Its electron leaves the cell, the valence electrons relax, and the atoms and the other core electrons are held. The hole has no spin, and there is no spin–orbit coupling. Such an energy holds a constant of the PAW file, so only its shift is given, from a reference in the same supercell. Our own code aligns each cell with the perfect one by its far atoms' core levels, and takes out the potential of a charged defect's images, as Kumagai and Oba's point charges (Phys. Rev. B 89, 195205) in the crystal's calculated static permittivity. Bader charges are from critic2, with the smooth valence density summed in the whole density's basins, so they can differ from all-electron ones. The warm-ups start from neutral atoms' density, which in a charged cell draws a harmless warning from VASP's mixer (BRMIX).", "definitions": "A positive shift is to a higher binding energy. It's that between two peaks of one sample, with one Fermi level, in the limit of few defects. A defect that moves the Fermi level also moves all the peaks together, which isn't counted. A charged defect's own potential is counted, with no screening by free carriers or by a nearby defect of the other sign. The initial-state part is from the Kohn–Sham core level in the ground state, and the screening part is the rest, which is negative where the electrons screen the hole better than at the reference. The final state is the one that an SCF with a closed shell reached, and there are no satellites, widths or intensities. Few atoms lie beside a dilute defect, so a shift doesn't show that its peak could be seen. A small v is a vacancy.", "lab_check": "This method missed its lab check, whose mark was a mean miss of 25%. On 36 shifts of a host's atom with one or two known bonds changed, r²SCAN's mean miss was 0.63 eV, or 56% of the measured shifts' mean size (59% in HSE06 and 52% in PBEsol). Of the 34 that were measured at 0.3 eV or more, it gave 33 the right sign and 1 almost no shift, but it gave the smaller shift of Si–H in silicon the wrong sign. All are lines of O, C, Si, Ge or As, so no metal's line was checked, and none was measured at a lone defect in a bulk crystal. They are of the same bond at a surface, at an interface or in a film, where its strain, screening and charge differ. Our shift was too large in 13 of the 14 where our defect was charged (mostly O–H), and too small in 15 of the 22 where it was neutral. On 6 shifts between two forms of a guest, mostly in heavily doped or implanted samples, r²SCAN's mean miss was 2.55 eV (89%), with every sign right. Most of that miss is from two shifts in SiO₂ between forms of opposite charge, which it made about 2.5 times too large.", "known_error": "In our tests in r²SCAN, a cell about twice as large moved 35 shifts at 16 charged defects by a mean 0.02 eV (1.5% of their mean size) and at most 0.08, and 12 shifts at 6 neutral ones by a mean 0.04 eV (6%) and at most 0.15, at a deep defect in silicon. A cutoff of 600 eV with harder PAW files for the light elements moved 20 shifts by a mean 0.01 eV (0.7%). Like atoms' core levels in the perfect cells differ by up to 0.04 eV, and mostly by under 0.01, so a shift of under 0.1 eV means little. Searching 61 defects again, with three times the random moves, found a lower state at 7 of their 183 stable charges (4%).", "notes": ["In our test on one pair of gas molecules, the frozen core of this PAW file for B made the B 1s shift 7% larger than all-electron ΔSCF's in PySCF.", "In our tests on a few gas molecules, the frozen core of this PAW file for Si made Si 2p shifts about 10% larger than all-electron ΔSCF's in PySCF with bonds to F or Cl, and about 20% with bonds to O."], "lines": [{"line": "B 1s", "atom": "B1", "which": "the defect's own B", "neighbours_in_r²SCAN": "3 Si at 1.91 to 1.96 Å and 1 Sc at 2.22 Å", "Bader_charge_in_r²SCAN_e": -1.96, "against": "the line of B_Si(-1) in the same crystal", "note": "With the hole the lowest empty level lies only 0.16 eV in r²SCAN and 0.13 eV in PBEsol above the highest filled one, at this k-point, and the far atoms feel only part of the charge that they do of a hole in the perfect crystal (57% in r²SCAN and 53% in PBEsol). So some charge may have fallen towards that hole, or another final state may lie close by, and this shift is less sure.", "shift_eV": {"r²SCAN": -1.44, "HSE06": -1.08, "PBEsol": -1.38}, "agreement_between_methods": "The three methods agree on the sign. They span 0.36 eV, or 28% of their mean size.", "parts_in_r²SCAN_eV": {"initial_state": -0.51, "screening": -0.93}, "alignment_and_images_included_in_r²SCAN_eV": 0.41, "reference_sites_in_r²SCAN": [{"neighbours": "4 C at 1.77 to 1.78 Å", "Bader_charge_e": 1.7}]}, {"line": "Sc 2p", "atom": "Sc2", "which": "the defect's own Sc", "neighbours_in_r²SCAN": "3 C at 2.12 to 2.17 Å and 1 B at 2.22 Å", "Bader_charge_in_r²SCAN_e": 1.68, "against": "the line of Sc_Si(-1) in the same crystal", "shift_eV": {"r²SCAN": 1.16, "HSE06": 1.21, "PBEsol": 1.06}, "agreement_between_methods": "The three methods agree on the sign. They span 0.15 eV, or 13% of their mean size.", "parts_in_r²SCAN_eV": {"initial_state": 1.36, "screening": -0.2}, "alignment_and_images_included_in_r²SCAN_eV": 0.34, "reference_sites_in_r²SCAN": [{"neighbours": "4 C at 2.11 to 2.14 Å", "Bader_charge_e": 1.7}]}, {"line": "Si 2p", "atom": "Si3", "which": "the Si whose bonds the defect changes most, or one of several such, which is on or near a site of its own, 1.9 Å from the nearest part of the defect", "neighbours_in_r²SCAN": "3 C at 1.86 to 1.91 Å and 1 B at 1.91 Å", "Bader_charge_in_r²SCAN_e": 2.6, "against": "the line of Si on the same kind of site in the perfect crystal", "shift_eV": {"r²SCAN": -0.3, "HSE06": -0.24, "PBEsol": -0.29}, "shift_from_the_mean_line_of_all_its_sites_eV": {"r²SCAN": -0.31, "HSE06": -0.26, "PBEsol": -0.31}, "agreement_between_methods": "The three methods agree on the sign. They span 0.06 eV, or 22% of their mean size.", "parts_in_r²SCAN_eV": {"initial_state": -0.18, "screening": -0.12}, "alignment_and_images_included_in_r²SCAN_eV": 0.0, "reference_sites_in_r²SCAN": [{"is_this_atom's": true, "share": 0.5, "neighbours": "4 C at 1.88 to 1.89 Å", "Bader_charge_e": 2.74, "shift_from_the_mean_eV": -0.02}, {"share": 0.5, "neighbours": "4 C at 1.89 to 1.90 Å", "Bader_charge_e": 2.73, "shift_from_the_mean_eV": 0.02}]}], "structure_in_r²SCAN": {"shape": "One B lies 0.56 Å from a 4-fold site of C, with 3 Si at 1.91 to 1.96 Å and 1 Sc at 2.22 Å. One Sc lies on a 4-fold site of Si, with 3 C at 2.12 to 2.17 Å and 1 B at 2.22 Å. Those two atoms are 2.22 Å apart. The site of C that holds B is of kind 1 of 2, which has 4 Si at 1.88 to 1.90 Å in the perfect crystal. The site of Si that holds Sc is of kind 1 of 2, which has 4 C at 1.88 to 1.89 Å in the perfect crystal.", "largest_force_eV_per_Å": 0.03, "triplet_above_the_closed_shell_at_this_structure_and_k_point_eV": 1.07, "nearest_and_most_shifted_atoms": {"columns": "atom, x, y and z (Å from the defect's middle), Bader charge (e), and initial-state shift (eV; B 1s, C 1s, Sc 2p and Si 2p) from its own site in the perfect crystal, or for one of the defect's own atoms from its reference", "rows": ["B1 0.009 -1.070 -0.296 -1.96 -0.51", "Sc2 -0.009 1.071 0.296 +1.68 +1.36", "Si3 1.681 -1.430 0.558 +2.60 -0.18", "Si4 -1.679 -1.458 0.542 +2.60 -0.18", "Si5 -0.006 -0.578 -2.197 +2.58 -0.13", "C6 1.693 2.217 -0.221 -2.61 -0.77", "C7 -1.706 2.229 -0.221 -2.60 -0.71", "C8 -0.005 1.228 2.458 -2.62 -0.72", "C9 1.524 -3.186 -0.175 -2.62 +0.55", "C10 -1.557 -3.215 -0.172 -2.65 +0.40", "C11 1.567 -1.432 -2.745 -2.73 +0.07", "C12 -1.579 -1.436 -2.743 -2.73 +0.07", "C13 -0.007 1.256 -2.653 -2.70 +0.46", "Si14 -1.590 2.159 -2.058 +2.74 -0.08", "Si15 1.579 2.159 -2.058 +2.74 -0.09", "Si16 -0.011 -4.080 0.469 +2.75 +0.15", "Si17 -0.006 1.253 -4.574 +2.72 +0.20"]}, "references": {"B_Si(-1)": "One B lies on a 4-fold site of Si, with 4 C at 1.77 to 1.78 Å. The site of Si that holds B is of kind 2 of 2, which has 4 C at 1.89 to 1.90 Å in the perfect crystal.", "Sc_Si(-1)": "One Sc lies on a 4-fold site of Si, with 4 C at 2.11 to 2.14 Å. The site of Si that holds Sc is of kind 1 of 2, which has 4 C at 1.88 to 1.89 Å in the perfect crystal."}, "primitive_cell_Å": ["3.0779 0.0000 0.0000", "-1.5390 2.6655 0.0000", "0.0000 0.0000 10.0772"], "supercell_matrix": [[0, 4, 0], [2, -1, -1], [-5, -2, 0]], "nearest_image_Å": 12.3}, "run_times": ["r²SCAN relaxation in VASP, with core levels and a triplet's single point, 3 runs (160 atoms): 277 to 545 s each on 16 vCPUs (AMD EPYC).", "r²SCAN relaxation of the perfect cell in VASP, with core levels and Bader charges (160 atoms): 369 s on 16 vCPUs (AMD EPYC).", "r²SCAN single point in VASP, and its Bader charges in critic2, 4 runs (160 atoms): 177 to 231 s each on 16 vCPUs (AMD EPYC).", "r²SCAN single points without a core hole and with each, in VASP, from a semilocal warm-up, 5 runs (160 atoms): 379 to 1,034 s each on 16 vCPUs (AMD EPYC, Intel Xeon).", "HSE06 single point without a core hole, in VASP, from a semilocal warm-up, 4 runs (160 atoms): 400 to 694 s each on 16 vCPUs (AMD EPYC).", "HSE06 single point with a core hole, in VASP, from a semilocal warm-up, 9 runs (160 atoms): 397 to 935 s each on 16 vCPUs (AMD EPYC).", "PBEsol single points without a core hole and with each, in VASP, from a semilocal warm-up, 5 runs (160 atoms): 191 to 314 s each on 16 vCPUs (AMD EPYC).", "PBEsol single point without a core hole, in VASP, from a semilocal warm-up (160 atoms): 72 s on 16 vCPUs (AMD EPYC)."]}